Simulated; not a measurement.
{"formula": "KY(TeO3)2", "space_group": "Pnma", "property": "the band gap in the modified Becke–Johnson potential, a semilocal stand-in for a hybrid", "method": {"name": "the mBJ potential, starting from the crystal as relaxed in r²SCAN", "program": "VASP 6.6.1", "run_in": "mBJ", "in_general": "Tran and Blaha's potential (2009) is made for gaps. It is self-consistent on the ground state's structure and magnetic order, without spin–orbit coupling. In our tests against measured gaps, it erred by 0.2 eV without bias for 29 common s–p semiconductors, where r²SCAN was 0.55 too low. mBJ averaged 0.7 too low for wide-gap insulators, 0.4 for empty d shells and 1.3 for copper(I). Open d shells can be far off. VASP gives the potential and its levels, and our own scripts find the band edges.", "caveats": ["The authors of mBJ fitted its two parameters to the measured band gaps of 23 solids, and this crystal may have been among them."]}, "values": {"band_gap_in_mBJ_in_eV": 3.96, "excess_of_the_least_direct_gap_over_the_band_gap_in_mBJ_in_eV": 0}, "structure": {"cell": {"a": 13.617, "b": 6.013, "c": 8.601}, "sites": [["K", "4c", 0.1277, 0.25, 0.002], ["Y", "4c", 0.4086, 0.25, 0.7882], ["Te", "4c", 0.1975, 0.25, 0.5055], ["Te", "4c", 0.4205, 0.25, 0.2205], ["O", "4c", 0.3318, 0.25, 0.5534], ["O", "4c", 0.4791, 0.25, 0.0242], ["O", "8d", 0.0099, 0.5135, 0.8065], ["O", "8d", 0.2012, 0.0106, 0.368]], "relaxed_in": "r²SCAN", "starting_structure": "a measured one from the Crystallography Open Database"}, "notes_on_the_results": {"notes": ["Band gap in mBJ, by VASP, on the structure that r²SCAN gave: 3.96 eV, direct, at Γ.", "The potential's strength c, which follows from the cell's mean of |∇ρ|/ρ, is 1.40. Becke and Johnson's own potential has c = 1.", "Band gap in r²SCAN itself, by our DFT code in the ground state: 3.45 eV, direct, at Γ."]}, "run_times": {"this_calculation": ["VASP, mBJ ground state and band-edge search (40 atoms, 18 k-points): 42 min on 16 vCPUs (AMD EPYC)."]}}